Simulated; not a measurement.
{"formula": "Ti4GaC2Sb", "space_group": "P-6m2", "property": "Bader charges", "method": {"name": "r²SCAN, with Bader's analysis of the density", "program": "our DFT code", "known_error": "In our tests on over 100 crystals, our DFT code's and VASP's mean charges of an element differed by 0.01 e in the median, and by about 0.3 e at most, in perchlorates, where our DFT code's match a calculation with all the electrons."}, "notes": ["A Bader charge is not an oxidation state: in a salt it's usually smaller, and in an alloy it also counts how the atoms share the space.", "Our own script averages the atoms' charges, and gives any maximum of the density on a bond between two like atoms of a non-metal or metalloid to those atoms.", "Electrons between the atoms, as in an electride, count as an atom's unless the density has a maximum there.", "The values leave out spin–orbit coupling."], "structure": {"cell": {"a": 3.147, "c": 13.305}, "sites": [["Ti", "2g", 0, 0, 0.3308], ["Ti", "2h", "1/3", "2/3", 0.1627], ["Ga", "1a", 0, 0, 0], ["C", "2i", "2/3", "1/3", 0.2468], ["Sb", "1d", "1/3", "2/3", 0.5]], "relaxed_in": "r²SCAN", "starting_structure": "a calculated one from the Open Quantum Materials Database"}, "values": {"mean_charges_e": {"Ti": 1.51, "Ga": -0.96, "C": -2.09, "Sb": -0.89}, "mean_basin_volumes_Å3": {"Ti": 9.7, "Ga": 22.8, "C": 13.7, "Sb": 25.1}}, "ground_state": {"method": "r²SCAN", "program": "our DFT code", "energy_above_hull_meV_per_atom": 42, "magnetic_order": "none"}, "run_times": {"this_property": ["Our DFT code, r²SCAN single point with Bader charges (8 atoms, 1,024 k-points): 27 s on 4 vCPUs (AMD EPYC)."]}}